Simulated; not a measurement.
{"series": "A free film of a compound in the phase wurtzite (P6₃mc) with (11-20) faces, 8 layers of cations thick, at its crystal's own lattice, bare", "what_changes": "the compound", "about": "These values are gathered from the members' own records, and the series may have further members that aren't given here. A pair of members is compared in the methods that have both. The methods disagree on it if two put it in opposite orders, each by more than any stated margin, and it's otherwise too close to tell if one is within that margin. Signs are counted likewise. A percentage is null where the mean size is within the margin. Agreement between methods doesn't show that they're right.", "quantities": [{"quantity": "the mean surface energy of its two faces, in J/m²", "methods_and_checks": ["Single points, in VASP unless another code is named, on r²SCAN+rVV10 structures that the learned potential PET-MAD searched, at 0 K with static nuclei. One-shot HSE06 is HSE06's energy and levels on r²SCAN+rVV10's orbitals, without self-consistency. r²SCAN+rVV10's bare surface energies, as means over Wulff shapes, against 17 measured on oxides, nearly all by calorimetry on powders: 28% off on average (our mark is 25%), and 7 are too large in size; the changes between them are 79% off (mark 50%), and 37 of 49 go the right way. This missed our marks. The measurements disagree too: monoclinic ZrO2 has 3.45 J/m² by its heat of solution (Radha et al., 2009), and 1.93 by that of adsorbing water (Drazin and Castro, 2015). r²SCAN+rVV10's shifts of the outer atoms, against 18 from diffraction on TiO2, Al2O3, MgO and ZnO: 64% off on average (our mark is 40%), and 12 are too large in size; 16 of 18 have the right sign. This missed our marks. A search with twice the effort, from another seed, found a lower form, by over 0.02 J/m², in 0 of 40 bare films that keep their phase. The largest gain was 0.00 J/m², or 0% of their mean surface energy. The records give the forms so found, but a film with no such start may have missed as much."], "members": [{"member": "AlN", "r²SCAN+rVV10": 2.742, "r²SCAN": 2.543, "PBEsol": 2.445, "LDA": 2.581, "one-shot HSE06": 2.453}, {"member": "GaN", "r²SCAN+rVV10": 2.191, "r²SCAN": 1.964, "PBEsol": 1.864, "LDA": 2.041, "one-shot HSE06": 1.874}, {"member": "ZnO", "r²SCAN+rVV10": 1.351, "r²SCAN": 1.167, "PBEsol": 1.047, "LDA": 1.22, "one-shot HSE06": 1.039}], "agreement": {"margin": 0.02, "all methods": {"on_each_member's_sign": {"agree": 3, "disagree": 0}, "on_each_pair's_order": {"agree": 3, "disagree": 0}}, "r²SCAN against r²SCAN+rVV10": {"on_each_member's_sign": {"agree": 3, "disagree": 0}, "on_each_pair's_order": {"agree": 3, "disagree": 0}, "mean_difference": -0.203, "mean_absolute_difference_as_percent_of_the_mean_size": 9.7, "mean_absolute_difference_in_changes_between_members_as_percent_of_their_mean_size": 3.1}, "PBEsol against r²SCAN+rVV10": {"on_each_member's_sign": {"agree": 3, "disagree": 0}, "on_each_pair's_order": {"agree": 3, "disagree": 0}, "mean_difference": -0.309, "mean_absolute_difference_as_percent_of_the_mean_size": 14.8, "mean_absolute_difference_in_changes_between_members_as_percent_of_their_mean_size": 2.2}, "LDA against r²SCAN+rVV10": {"on_each_member's_sign": {"agree": 3, "disagree": 0}, "on_each_pair's_order": {"agree": 3, "disagree": 0}, "mean_difference": -0.147, "mean_absolute_difference_as_percent_of_the_mean_size": 7.0, "mean_absolute_difference_in_changes_between_members_as_percent_of_their_mean_size": 2.2}, "one-shot HSE06 against r²SCAN+rVV10": {"on_each_member's_sign": {"agree": 3, "disagree": 0}, "on_each_pair's_order": {"agree": 3, "disagree": 0}, "mean_difference": -0.306, "mean_absolute_difference_as_percent_of_the_mean_size": 14.6, "mean_absolute_difference_in_changes_between_members_as_percent_of_their_mean_size": 2.0}}}, {"quantity": "the film's energy over the compound's usual crystal, in meV per cation", "methods_and_checks": ["Single points, in VASP unless another code is named, on r²SCAN+rVV10 structures that the learned potential PET-MAD searched, at 0 K with static nuclei. One-shot HSE06 is HSE06's energy and levels on r²SCAN+rVV10's orbitals, without self-consistency. r²SCAN+rVV10's bare surface energies, as means over Wulff shapes, against 17 measured on oxides, nearly all by calorimetry on powders: 28% off on average (our mark is 25%), and 7 are too large in size; the changes between them are 79% off (mark 50%), and 37 of 49 go the right way. This missed our marks. The measurements disagree too: monoclinic ZrO2 has 3.45 J/m² by its heat of solution (Radha et al., 2009), and 1.93 by that of adsorbing water (Drazin and Castro, 2015). r²SCAN+rVV10's shifts of the outer atoms, against 18 from diffraction on TiO2, Al2O3, MgO and ZnO: 64% off on average (our mark is 40%), and 12 are too large in size; 16 of 18 have the right sign. This missed our marks. A search with twice the effort, from another seed, found a lower form, by over 0.02 J/m², in 0 of 40 bare films that keep their phase. The largest gain was 0.00 J/m², or 0% of their mean surface energy. The records give the forms so found, but a film with no such start may have missed as much."], "members": [{"member": "AlN", "r²SCAN+rVV10": 571.2, "r²SCAN": 529.6, "PBEsol": 509.2, "LDA": 537.6, "one-shot HSE06": 510.9}, {"member": "GaN", "r²SCAN+rVV10": 489.2, "r²SCAN": 438.4, "PBEsol": 416.2, "LDA": 455.8, "one-shot HSE06": 418.4}, {"member": "ZnO", "r²SCAN+rVV10": 306.6, "r²SCAN": 264.9, "PBEsol": 237.8, "LDA": 277.0, "one-shot HSE06": 235.9}], "agreement": {"margin": 3.0, "all methods": {"on_each_member's_sign": {"agree": 3, "disagree": 0}, "on_each_pair's_order": {"agree": 3, "disagree": 0}}, "r²SCAN against r²SCAN+rVV10": {"on_each_member's_sign": {"agree": 3, "disagree": 0}, "on_each_pair's_order": {"agree": 3, "disagree": 0}, "mean_difference": -44.7, "mean_absolute_difference_as_percent_of_the_mean_size": 9.8, "mean_absolute_difference_in_changes_between_members_as_percent_of_their_mean_size": 3.5}, "PBEsol against r²SCAN+rVV10": {"on_each_member's_sign": {"agree": 3, "disagree": 0}, "on_each_pair's_order": {"agree": 3, "disagree": 0}, "mean_difference": -67.9, "mean_absolute_difference_as_percent_of_the_mean_size": 14.9, "mean_absolute_difference_in_changes_between_members_as_percent_of_their_mean_size": 4.2}, "LDA against r²SCAN+rVV10": {"on_each_member's_sign": {"agree": 3, "disagree": 0}, "on_each_pair's_order": {"agree": 3, "disagree": 0}, "mean_difference": -32.2, "mean_absolute_difference_as_percent_of_the_mean_size": 7.1, "mean_absolute_difference_in_changes_between_members_as_percent_of_their_mean_size": 1.5}, "one-shot HSE06 against r²SCAN+rVV10": {"on_each_member's_sign": {"agree": 3, "disagree": 0}, "on_each_pair's_order": {"agree": 3, "disagree": 0}, "mean_difference": -67.3, "mean_absolute_difference_as_percent_of_the_mean_size": 14.8, "mean_absolute_difference_in_changes_between_members_as_percent_of_their_mean_size": 4.0}}}, {"quantity": "the film's gap, in eV", "methods_and_checks": ["Single points, in VASP unless another code is named, on r²SCAN+rVV10 structures that the learned potential PET-MAD searched, at 0 K with static nuclei. One-shot HSE06 is HSE06's energy and levels on r²SCAN+rVV10's orbitals, without self-consistency. The crystals' ionisation energies in HSE06, one-shot or self-consistent, against 9 from photoemission on oxides and GaN: 7% off on average (our mark is 10%), and 3 are too large in size; the changes between them are 71% off (mark 50%), and 24 of 27 go the right way. This missed our marks. A search with twice the effort, from another seed, found a lower form, by over 0.02 J/m², in 0 of 40 bare films that keep their phase. The largest gain was 0.00 J/m², or 0% of their mean surface energy. The records give the forms so found, but a film with no such start may have missed as much. One-shot gaps are wider than self-consistent ones by 10% in TiO2, 32% in CeO2, and within 5% of them in our other compounds that had both."], "members": [{"member": "AlN", "r²SCAN+rVV10": 3.66, "one-shot HSE06": 4.39}, {"member": "GaN", "r²SCAN+rVV10": 2.15, "one-shot HSE06": 3.03}, {"member": "ZnO", "r²SCAN+rVV10": 1.53, "one-shot HSE06": 2.86}], "agreement": {"margin": 0.05, "one-shot HSE06 against r²SCAN+rVV10": {"on_each_member's_sign": {"agree": 3, "disagree": 0}, "on_each_pair's_order": {"agree": 3, "disagree": 0}, "mean_difference": 0.98, "mean_absolute_difference_as_percent_of_the_mean_size": 40.1, "mean_absolute_difference_in_changes_between_members_as_percent_of_their_mean_size": 28.2}}}, {"quantity": "the crystal's ionisation energy through the film's faces, as their mean, in eV", "methods_and_checks": ["Single points, in VASP unless another code is named, on r²SCAN+rVV10 structures that the learned potential PET-MAD searched, at 0 K with static nuclei. One-shot HSE06 is HSE06's energy and levels on r²SCAN+rVV10's orbitals, without self-consistency. The crystals' ionisation energies in HSE06, one-shot or self-consistent, against 9 from photoemission on oxides and GaN: 7% off on average (our mark is 10%), and 3 are too large in size; the changes between them are 71% off (mark 50%), and 24 of 27 go the right way. This missed our marks. A search with twice the effort, from another seed, found a lower form, by over 0.02 J/m², in 0 of 40 bare films that keep their phase. The largest gain was 0.00 J/m², or 0% of their mean surface energy. The records give the forms so found, but a film with no such start may have missed as much. One-shot gaps are wider than self-consistent ones by 10% in TiO2, 32% in CeO2, and within 5% of them in our other compounds that had both."], "members": [{"member": "AlN", "r²SCAN+rVV10": 6.25, "one-shot HSE06": 6.82}, {"member": "GaN", "r²SCAN+rVV10": 6.11, "one-shot HSE06": 6.66}, {"member": "ZnO", "r²SCAN+rVV10": 6.27, "one-shot HSE06": 7.33}], "agreement": {"margin": 0.05, "one-shot HSE06 against r²SCAN+rVV10": {"on_each_member's_sign": {"agree": 3, "disagree": 0}, "on_each_pair's_order": {"agree": 2, "disagree": 0, "too_close_to_tell": 1}, "mean_difference": 0.727, "mean_absolute_difference_as_percent_of_the_mean_size": 11.7, "mean_absolute_difference_in_changes_between_members_as_percent_of_their_mean_size": 318.8}}}, {"quantity": "the mean surface stress, in N/m", "methods_and_checks": ["Single points, in VASP unless another code is named, on r²SCAN+rVV10 structures that the learned potential PET-MAD searched, at 0 K with static nuclei. One-shot HSE06 is HSE06's energy and levels on r²SCAN+rVV10's orbitals, without self-consistency. It hasn't been checked against measurements. A search with twice the effort, from another seed, found a lower form, by over 0.02 J/m², in 0 of 40 bare films that keep their phase. The largest gain was 0.00 J/m², or 0% of their mean surface energy. The records give the forms so found, but a film with no such start may have missed as much."], "members": [{"member": "AlN", "r²SCAN+rVV10": -0.79}, {"member": "GaN", "r²SCAN+rVV10": -0.77}, {"member": "ZnO", "r²SCAN+rVV10": -0.55}]}, {"quantity": "the polar shift in the film's middle, as a percentage of the crystal's", "methods_and_checks": ["Single points, in VASP unless another code is named, on r²SCAN+rVV10 structures that the learned potential PET-MAD searched, at 0 K with static nuclei. One-shot HSE06 is HSE06's energy and levels on r²SCAN+rVV10's orbitals, without self-consistency. It hasn't been checked against measurements. A search with twice the effort, from another seed, found a lower form, by over 0.02 J/m², in 0 of 40 bare films that keep their phase. The largest gain was 0.00 J/m², or 0% of their mean surface energy. The records give the forms so found, but a film with no such start may have missed as much."], "members": [{"member": "AlN", "r²SCAN+rVV10": 100.0}, {"member": "GaN", "r²SCAN+rVV10": 100.0}, {"member": "ZnO", "r²SCAN+rVV10": 100.0}]}]}